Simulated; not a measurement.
{"formula": "Sc2Rh5B2P", "space_group": "P4/mbm", "property": "electric field gradients and quadrupole couplings", "method": {"name": "r²SCAN", "program": "dft", "known_error": "In our tests on 74 crystals, 83 quadrupole couplings of various elements lay typically 10% from the measured ones, and within 25% four times in five, though small ones can be far off."}, "notes": ["The gradients are for atoms at rest. Vzz is the tensor's principal value of largest size. A coupling is the size of eQVzz/h, for the isotope's tabulated quadrupole moment Q (Stone, IAEA, INDC(NDS)-0833, 2021). A site's number counts its element's sites in the structure's order."], "caution": "Some of these results are doubtful; see the notes after them.", "values": {"sites": {"Sc": {"Vzz_1e21_V_per_m2": -2.44, "asymmetry": 0.93, "isotope": "45Sc", "quadrupole_coupling_size_MHz": 13.0, "highest_NQR_line_MHz": 2.52}, "Rh1": {"Vzz_1e21_V_per_m2": -7.06, "asymmetry": 0.64}, "Rh2": {"Vzz_1e21_V_per_m2": -2.84, "asymmetry": 0.59}, "B": {"Vzz_1e21_V_per_m2": -0.52, "asymmetry": 0.14, "Vzz_axis": "along c", "isotope": "11B", "quadrupole_coupling_size_MHz": 0.515, "highest_NQR_line_MHz": 0.258}, "P": {"Vzz_1e21_V_per_m2": null}}}, "structure": {"cell": {"a": 9.032, "c": 3.16}, "sites": [["Sc", "4g", 0.1738, 0.6738, 0], ["Rh", "2c", 0, 0.5, 0.5], ["Rh", "8j", 0.0719, 0.2117, 0.5], ["B", "4g", 0.3756, 0.8756, 0], ["P", "2a", 0, 0, 0]], "relaxed_in": "r²SCAN", "starting_structure": "a guess, made by putting other elements into another crystal's structure, and relaxing or resizing it with learned potentials"}, "ground_state": {"method": "r²SCAN", "program": "dft", "energy_above_hull_meV_per_atom": 2, "magnetic_order": "none"}, "notes_on_the_results": {"notes": ["In 10²¹ V/m², Vzz comes out as −0.13 (asymmetry 0.00) at P. That isn't given as a value, since it changes much with the k-points.", "By Löwdin's projections, B's p orbital along the axis of Vzz holds 0.91 electrons, and the two across it 0.86 each on average. These counts move charge from anions to cations, so they compare only between sites with like neighbours, and to about 0.03 electron. In our tests an imbalance of under 0.2 electron followed the gradient poorly.", "At Sc, Rh1 and Rh2, a coarser mesh of k-points may change the gradient by up to a quarter, or by 0.04 × 10²¹ V/m² where it is small.", "Where the asymmetry is near 1, Vzz's sign and axis say little."]}, "run_times": {"this_property": ["r²SCAN single point with electric field gradients, 2 runs (20 atoms): 7 s (352 k-points) and 11 s (700 k-points) on 16 vCPUs (AMD EPYC).", "r²SCAN single point (20 atoms, 352 k-points): 30 s on 16 vCPUs (Intel Xeon).", "Together these used 13 vCPU-minutes."]}}